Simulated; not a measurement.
{"formula": "Ba3In2F12", "space_group": "P4/mbm", "property": "relaxed structure and formation energy", "method": {"name": "r²SCAN", "program": "dft", "known_error": "On oxides and halides in our tests, it missed measured formation enthalpies by 0.07 eV per atom and volumes by 1% on average. Its competing phases and elements may have used one too. Put on one zero, their energies agreed within 0.13 meV per atom in nine of ten, but about one magnetic run in fifty ended in another state."}, "notes": ["A learned potential took the relaxation's first steps, and DFT finished it. No distortion of lower symmetry was looked for, except any that an order of spins or orbitals brings, so the crystal may be unstable against one.", "The hull is built from a list of measured and predicted phases of these elements, in the same method. Most of those were relaxed by a learned potential and then loosely by DFT, which in a few left the potential's cell as it was.", "A label such as Ba1 counts that element's sites, in the structure's order.", "The formation energy is relative to bcc Ba, tetragonal In and F₂ molecules.", "Our list of phases has no other structure of this formula, so none was compared.", "The gap of a halide in r²SCAN is typically 25 to 35% too narrow, by our tests."], "structure": {"cell": {"a": 9.546, "c": 5.646}, "sites": [["Ba", "2a", 0, 0, 0], ["Ba", "4h", 0.1798, 0.6798, 0.5], ["In", "4g", 0.367, 0.867, 0], ["F", "4f", 0, 0.5, 0.2222], ["F", "4g", 0.2066, 0.7066, 0], ["F", "16l", 0.0564, 0.2264, 0.2581]], "relaxed_in": "r²SCAN", "before_relaxation": {"source": "a calculated one from the Materials Project", "space_group": "P4/mbm", "cell": {"a": 9.578, "c": 5.655}, "sites": [["Ba", "2a", 0, 0, 0], ["Ba", "4h", 0.18, 0.68, 0.5], ["In", "4g", 0.3673, 0.8673, 0], ["F", "4f", 0, 0.5, 0.2221], ["F", "4g", 0.2069, 0.7069, 0], ["F", "16l", 0.0558, 0.2268, 0.2583]]}}, "values": {"formation_energy_eV_per_atom": -3.603, "energy_above_hull_meV_per_atom": 0, "cohesive_energy_eV_per_atom": 4.87, "band_gap_eV": 5.66, "gap_is_direct": true, "least_direct_gap_eV": 5.66, "density_g_per_cm3": 5.61, "volume_Å3_per_atom": 15.13, "magnetic_order": "none", "dimensions_of_bonding": 3, "is_polar": false, "nearest_neighbours_Å": {"In–F": 2.11, "Ba–F": 2.66}, "neighbours": {"Ba1": "8 F at 2.66 Å [BaF₈ cube; 4 more F at 3.43 Å]", "Ba2": "12 F at 2.78 to 2.90 Å", "In": "7 F (4 at 2.11, 1 at 2.17 and 2 at 2.19 Å)", "F1": "2 In at 2.19 Å (110° apart) and 2 Ba at 2.89 Å", "F2": "1 In at 2.17 Å and 2 Ba at 2.85 Å", "F3": "1 In at 2.11 Å and 3 Ba (1 at 2.66, 1 at 2.78 and 1 at 2.90 Å)"}, "shortest_distances_of_other_pairs_Å": {"In–In": 3.59, "Ba–In": 3.73}, "lowest_mixture_of_other_formulas": [{"formula": "BaInF5", "space_group": "P2_1/c", "share_of_atoms": 0.824, "formation_energy_eV_per_atom": -3.432, "structure_is_from": "the Materials Project"}, {"formula": "BaF2", "space_group": "Fm-3m", "share_of_atoms": 0.176, "formation_energy_eV_per_atom": -4.183, "structure_is_from": "the Materials Project"}], "energy_above_that_mixture_meV_per_atom": -39}, "notes_on_the_results": {"notes": ["Through its 8 F, Ba1 shares edges with 8 Ba and 4 In. Through its 12 F, Ba2 shares faces with 2 In, edges with 9 Ba and 4 In, and corners with 2 Ba. Through its 7 F, In shares faces with 2 Ba, and edges with 6 Ba and 1 In.", "The relaxed crystal is itself among the listed phases, one from the Materials Project, and the Materials Project or the COD lists a sample in its space group.", "No moments survive from a start with parallel spins.", "The band gap is direct, at Γ."]}, "run_times": {"relaxation_and_ground_state": ["The learned potential PET-MAD, first guess at the structure, which DFT may not use (34 atoms): 11 s on 4 vCPUs (Intel Xeon).", "r²SCAN single point, 2 runs (34 atoms): 24 s (72 k-points) and 87 s (16 k-points, spin-polarised) on 4 vCPUs (AMD EPYC).", "r²SCAN relaxation (34 atoms, 16 k-points, 4 steps): 20 s on 4 vCPUs (AMD EPYC).", "r²SCAN single point with band energies, 2 runs (34 atoms, 16 k-points): 16 s (bands at 3 k-points) and 53 s (bands at 36 k-points) on 4 vCPUs (Intel Xeon).", "Together these used 14 vCPU-minutes."]}}